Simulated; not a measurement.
{"material": "A free film of polar orthorhombic (Pca2₁) Hf0.5Zr0.5O2 with (010) faces, 3 layers of cations thick, at its crystal's own lattice, bare", "series": ["A free film of polar orthorhombic (Pca2₁) Hf0.5Zr0.5O2 with (010) faces, at its crystal's own lattice, bare. What changes is the thickness.", "A free film of a compound in the phase polar orthorhombic (Pca2₁) with (010) faces, 3 layers of cations thick, at its crystal's own lattice, bare. What changes is the compound.", "A free film of Hf0.5Zr0.5O2 with faces that come from the fluorite cube's {100}, 3 layers of cations thick, at its crystal's own lattice, bare. What changes is the phase and its face."], "method": "Plane-wave PAW DFT in VASP 6.6.1, with static nuclei and a 600 eV cutoff, on a neutral periodic film of Zr3Hf3O12 with 14 Å of vacuum and a dipole correction. It was cut from the crystal's r²SCAN+rVV10 structure (indexed on a cell of 5.248, 5.039 and 5.061 Å at 90.0°, 90.2° and 90.0°), with a face of 5.061 × 5.248 Å at 90.2°. Hf and Zr fill alternate planes, which cross the film. Energies are on a 2×2 k-mesh that is shifted off Γ. Levels are on a 2×2 one with Γ, which can miss a band's edge, and so are HSE06's energies, as differences from r²SCAN+rVV10's. One-shot HSE06 is HSE06's energy and levels on r²SCAN+rVV10's orbitals, without self-consistency. There is no vibrational energy, substrate or electrode. The learned potential PET-MAD, with an electrostatic term of ours, relaxed 454 arrangements of a face on 1 cut between the layers of cations, with the inside held, and then 48 whole films. It also relaxed 19 starts made from the forms that like films take at another thickness or strain, in a smaller cell or in a like compound, or from its own with Hf and Zr exchanged. This film comes from such a start. With steps from PET-MAD, r²SCAN+rVV10 relaxed 4 structures, and this is the lowest that keeps the phase. The others ended +0.15, -0.78 and -2.35 eV from it. No larger cell was searched, and no other phase unless this film or a like one fell into it. Every atom was free, with no symmetry. The other functionals' values are single points on that structure and on its crystal's. By our own marks, a film keeps its phase if at most a twentieth of its middle layers' bonds break, as few are new, and as vectors they lie within 0.35 Å of the crystal's on average. A bond that moves by over 1.2 Å counts as broken.", "known_errors": ["r²SCAN+rVV10's bare surface energies, as means over Wulff shapes, against 17 measured on oxides, nearly all by calorimetry on powders: 28% off on average (our mark is 25%), and 7 are too large in size; the changes between them are 79% off (mark 50%), and 37 of 49 go the right way. This missed our marks. The measurements disagree too: monoclinic ZrO2 has 3.45 J/m² by its heat of solution (Radha et al., 2009), and 1.93 by that of adsorbing water (Drazin and Castro, 2015).", "r²SCAN+rVV10's shifts of the outer atoms, against 18 from diffraction on TiO2, Al2O3, MgO and ZnO: 64% off on average (our mark is 40%), and 12 are too large in size; 16 of 18 have the right sign. This missed our marks.", "The crystals' ionisation energies in HSE06, one-shot or self-consistent, against 9 from photoemission on oxides and GaN: 7% off on average (our mark is 10%), and 3 are too large in size; the changes between them are 71% off (mark 50%), and 24 of 27 go the right way. This missed our marks.", "A search with twice the effort, from another seed, found a lower form, by over 0.02 J/m², in 0 of 40 bare films that keep their phase. The largest gain was 0.00 J/m², or 0% of their mean surface energy.", "The records give the forms so found, but a film with no such start may have missed as much.", "In PBEsol, Quantum ESPRESSO's energies for each area differ from VASP's by 1.1% on average, in 82 of our bare films.", "On average over the 306 of our bare Hf0.5Zr0.5O2 films that had both, one-shot HSE06 differs from self-consistent HSE06 by 0.2% in the energy for each area, +0.05 eV (+0.6%) in the ionisation energy and +0.13 eV (+2.4%) in the gap."], "doubts": ["Some of these results are doubtful; see the notes after them."], "thickness_at_the_crystal's_density_nm": 0.76, "r²SCAN+rVV10_phase": "Of the 28 bonds that its middle has as cut, it has broken 0, and it has made 0 new. As vectors they lie 0.26 Å from the crystal's. The coordination there is 6.7. So it keeps its phase. It is only metastable, as another film that was found lies 2.35 eV a cell (392 meV per cation) lower in r²SCAN+rVV10, at the same lattice. Of the 28 bonds that that one's middle has as cut, it has broken 11, and it has made 3 new. As vectors they lie 0.88 Å from the crystal's. The coordination there is 5.6. So it has left its phase, as it was cut. Of the compound's crystals that we calculated, each turned and strained to fit, the nearest to its middle is tetragonal (P4₂/nmc), with the atoms a root-mean-square 0.28 Å off, and the next is polar orthorhombic (Pca2₁), at 0.45 Å. That is no close fit.", "energies": {"about": "The film's energy over that of its crystal, for the area of its two faces, so it's their mean.", "surface_energy_J_per_m2": {"r²SCAN+rVV10": 2.474, "r²SCAN": 2.224, "PBEsol": 2.078, "LDA": 2.33, "one-shot HSE06": 2.086, "HSE06": 2.081, "spread_as_percent_of_the_main_value": 16}, "the_compound's_usual_phase": "monoclinic (P2₁/c)", "the_film's_energy_over_that_phase's_crystal_meV_per_cation": {"r²SCAN+rVV10": 1406.1, "r²SCAN": 1283.6, "PBEsol": 1203.8, "LDA": 1331.0, "one-shot HSE06": 1219.0, "HSE06": 1216.6}, "its_own_crystal's_part_of_that_meV_per_cation": {"r²SCAN+rVV10": 38.7, "r²SCAN": 54.6, "PBEsol": 55.2, "LDA": 43.3, "one-shot HSE06": 66.1, "HSE06": 66.5}}, "r²SCAN+rVV10_stress": {"about": "The film's stress beyond its crystal's, as the mean of its two faces. It's positive where a face would shrink, and x is along the cell's first axis.", "surface_stress_N_per_m": {"xx": -0.84, "yy": -0.72, "xy": 0.36}}, "r²SCAN+rVV10_polarisation": {"cations'_mean_shift_against_the_anions_along_x_y_and_the_normal_A": {"in_the_crystal": [-0.288, 0.015, 0.0], "in_the_film's_middle": [-0.289, 0.044, -0.021]}, "about_that_shift": "The film's is the crystal's, plus the mean change in each middle cation's offset from the centre of the 8 anions that are its nearest in the unstrained crystal. ", "that_shift_in_the_middle_along_the_crystal's_as_percent_of_it": 101}, "levels_eV": {"the_top's_vacuum_over_the_bottom's": {"r²SCAN+rVV10": 0.21, "r²SCAN": 0.21, "PBEsol": 0.19, "LDA": 0.19, "HSE06": 0.22}, "about_the_edges": "Against the vacuum beside each face. The film's own edges are its last filled and first empty levels, wherever in the film they lie. The crystal's edges are those of the bulk, placed by the mean potential at the middle layers' cations, so they leave out surface states and confinement.", "the_film's_own_edges": {"r²SCAN+rVV10": {"top": {"ionisation_energy": 7.35, "electron_affinity": 3.43}, "bottom": {"ionisation_energy": 7.14, "electron_affinity": 3.23}, "gap": 3.91}, "one-shot HSE06": {"top": {"ionisation_energy": 8.1, "electron_affinity": 3.01}, "bottom": {"ionisation_energy": 7.9, "electron_affinity": 2.81}, "gap": 5.09}, "HSE06": {"top": {"ionisation_energy": 8.08, "electron_affinity": 3.11}, "bottom": {"ionisation_energy": 7.86, "electron_affinity": 2.89}, "gap": 4.97}}, "the_crystal's_edges": {"r²SCAN+rVV10": {"top": {"ionisation_energy": 7.82, "electron_affinity": 3.24}, "bottom": {"ionisation_energy": 7.61, "electron_affinity": 3.04}, "gap": 4.57}, "one-shot HSE06": {"top": {"ionisation_energy": 8.57, "electron_affinity": 2.78}, "bottom": {"ionisation_energy": 8.37, "electron_affinity": 2.57}, "gap": 5.8}, "HSE06": {"top": {"ionisation_energy": 8.59, "electron_affinity": 2.88}, "bottom": {"ionisation_energy": 8.37, "electron_affinity": 2.65}, "gap": 5.71}}}, "r²SCAN+rVV10_structure": {"about": "Coordinations are Hoppe's effective ones, with their weighted bond lengths. An anion's charge is Bader's, with its hydrogens'. A face's anions are those down to 1.2 Å under its outer layer of cations.", "space_group_within_0.05_A": "P1", "its_cut_leaves_two_like_faces": false, "the_crystal": {"coordination": 6.8, "bond_A": 2.139, "bader_charge_e": 2.67, "anions": ["4 O on 3 cations at 2.11 Å, -1.33 e", "4 O on 4 cations at 2.18 Å, -1.34 e"]}, "layers_of_cations_from_the_top": {"coordination": [4.3, 6.7, 5.3], "bond_A": [2.007, 2.134, 2.075], "bader_charge_e": [2.55, 2.65, 2.57]}, "spacings_between_them_A": [2.671, 2.298], "their_changes_from_the_crystal's_percent": [-0.9, -1.9], "each_face's_anions_and_any_foreign_ones_inside": {"top": ["2 O on 2 cations at 1.96 Å, -1.21 e", "1 O on 3 cations at 2.20 Å, -1.36 e"], "bottom": ["2 O on 2 cations at 1.98 Å, -1.23 e", "2 O on 4 cations at 2.24 Å, -1.37 e"]}, "cell_A": [[5.061, 0.0, 0.0], [-0.019, 5.248, 0.0], [0.0, 0.0, 21.2]], "fractional_positions": {"O": "0.9932 0.2197 0.6696; 0.1123 0.7150 0.6537; 0.5983 0.1220 0.5827; 0.1005 0.3405 0.5564; 0.5752 0.6398 0.5392; 0.0767 0.8504 0.5327; 0.4891 0.2508 0.4494; 0.9867 0.2498 0.4444; 0.4756 0.7778 0.4213; 0.9733 0.7306 0.4172; 0.3838 0.3467 0.3357; 0.8912 0.1488 0.3304", "Zr": "0.8490 0.4854 0.6164; 0.7172 0.9606 0.4942; 0.7229 0.4279 0.3772", "Hf": "0.2242 0.0294 0.6111; 0.2375 0.5467 0.4813; 0.2099 0.0594 0.3815"}}, "notes_on_the_results": {"doubts": ["Any faces with which it leaves its phase are passed over, so its faces needn't be those that it has at other thicknesses.", "No barrier towards the lower film was calculated, so this one may only rest on a shoulder on the way there."]}, "run_times": ["a crystal's r²SCAN+rVV10 relaxation in VASP, with steps from PET-MAD, 5 runs (12 to 24 atoms): 246 to 776 s each on 16 vCPUs (AMD EPYC, Intel Xeon).", "a search of the faces with the learned potential PET-MAD, 2 runs (18 atoms): 178 to 270 s each on 16 vCPUs (AMD EPYC, Intel Xeon).", "a film's r²SCAN+rVV10 relaxation in VASP, with steps from PET-MAD, 4 runs (18 atoms): 257 to 895 s each on 8 vCPUs (AMD EPYC, Intel Xeon).", "relaxations with the learned potential PET-MAD, 3 runs (18 atoms): 31 to 53 s each on 8 vCPUs (AMD EPYC, Intel Xeon).", "a film's single points in VASP, in r²SCAN+rVV10, r²SCAN, PBEsol and the LDA, with Bader's charges by critic2 (18 atoms): 309 s on 8 vCPUs (Intel Xeon).", "a film's one-shot HSE06 single point in VASP, after one in r²SCAN+rVV10 (18 atoms): 113 s on 16 vCPUs (AMD EPYC).", "a film's HSE06 single point in VASP, after one in r²SCAN+rVV10 (18 atoms): 503 s on 16 vCPUs (Intel Xeon).", "a crystal's single points in VASP, in r²SCAN+rVV10, r²SCAN, PBEsol and the LDA, with Bader's charges by critic2 (12 atoms): 218 s on 8 vCPUs (AMD EPYC).", "a crystal's one-shot HSE06 single point in VASP, after one in r²SCAN+rVV10, 3 runs (12 atoms): 122 to 210 s each on 8 vCPUs (AMD EPYC).", "a crystal's HSE06 single point in VASP, after one in r²SCAN+rVV10 (12 atoms): 890 s on 16 vCPUs (AMD EPYC).", "a crystal's single points in VASP, in r²SCAN+rVV10, r²SCAN, PBEsol and the LDA, with Bader's charges by critic2, 2 runs (12 atoms): 169 to 322 s each on 16 vCPUs (AMD EPYC).", "a crystal's HSE06 single point in VASP, after one in r²SCAN+rVV10, 2 runs (12 atoms): 929 to 1,161 s each on 32 vCPUs (AMD EPYC)."]}